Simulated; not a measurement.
{"formula": "Bi2Ir2O7", "space_group": "Fd-3m", "property": "plasma frequency and Fermi velocity", "method": {"name": "r²SCAN", "program": "The DFT code and BoltzTraP2 26.3.1", "known_error": "In our tests on 28 metals, its plasma frequencies missed the measured ones by 13% in the median and were mostly too high, most of all in the magnets Fe and FeSn, at 1.7 and 2.6 times the measured."}, "notes": ["BoltzTraP2 interpolated the bands from 195 irreducible k-points. The sums over the Fermi surface are at 300 K, without spin–orbit coupling. The plasma frequency is Drude's, unscreened. All electrons are taken to have one mean free path λ, which isn't calculated. Correlations that make electrons heavier are left out."], "values": {"plasma_frequency_eV": 2.74, "rms_fermi_velocity_1e5_m_per_s": 3.23, "resistivity_times_mean_free_path_1e-16_ohm_m2": 22.4}, "structure": {"origin_choice": 2, "cell": {"a": 10.334}, "sites": [["Bi", "16c", 0, 0, 0], ["Ir", "16d", 0.5, 0.5, 0.5], ["O", "8a", 0.125, 0.125, 0.125], ["O", "48f", 0.4191, 0.125, 0.125]], "relaxed_in": "r²SCAN", "starting_structure": "a calculated one from the Materials Project"}, "ground_state": {"method": "r²SCAN", "program": "dft", "energy_above_hull_meV_per_atom": 0, "magnetic_order": "none"}, "run_times": {"this_property": ["r²SCAN single point with band energies, 7 runs (22 atoms, 6×6×6 k-mesh): from 7 s (bands at 20 k-points) to 54 s (bands at 320 k-points) on 16 vCPUs (AMD EPYC), summing to 2.8 min.", "BoltzTraP2, band interpolation and Boltzmann transport, 4 runs (22 atoms, 4 bands): from 3 s (20 irreducible k-points) to 4 s (195 irreducible k-points) on 4 vCPUs, summing to 13 s.", "Together these used 45 vCPU-minutes."]}}